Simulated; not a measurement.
{"series": "cyclo[CCCCHCHCH]* → CCHCHCHCC* on tetragonal WSi₂(112)", "what_changes": "the layer that covers the face", "about": "These values are gathered from the members' own records, and the series may have further members that aren't given here. A pair of members is compared in the methods that have both. The methods disagree on it if two put it in opposite orders, each by more than any stated margin, and it's otherwise too close to tell if one is within that margin. Signs are counted likewise. A percentage is null where the mean size is within the margin. Agreement between methods doesn't show that they're right.", "quantities": [{"quantity": "the top above the reactants, in eV", "methods_and_checks": ["Plane-wave PAW DFT. rev-vdW-DF2 made the structures and vibrations, from starts that learned potentials proposed, and r²SCAN+rVV10, optB88-vdW and RPBE are single points on those structures. optB88-vdW is close kin to rev-vdW-DF2, so their agreement shows little. RPBE has no dispersion, so it binds large fragments too weakly, to the slab and to each other. A star marks what is adsorbed. Energies are electronic, with no zero-point energy unless they say so. PET-MAD ran with D3 dispersion. A covered cell keeps its whole layer, and no barrier to getting through that is counted. Against 15 barriers of small molecules on Ru, Rh, Ir and NiAl, derived from measurements (three are those of functionals that match molecular beams, one of them RPBE), the mean absolute error was 0.41 eV (46% of the mean size) in rev-vdW-DF2, 0.50 (55%) in r²SCAN+rVV10, 0.35 (39%) in optB88-vdW and 0.16 (18%) in RPBE. On average rev-vdW-DF2 put the 7 from the gas 0.56 eV (77%) too low, the 5 splittings on the surface 0.29 eV (31%) too low and the 3 recombinations 0.28 eV (22%) too high. In rev-vdW-DF2, 29 differences between them of over 0.2 eV (0.87 on average) were 58% off, and 86% had the right sign. So rev-vdW-DF2 missed our pass mark (0.2 eV and 25%, with differences under 50% off and 85% right in sign). RPBE met it. Trends between faces are barely tested. No measured case had a halogen, a precursor or a large ligand, or was on Mo or a silicide. That check is of clean faces. Among spectators only two values were checked, water's binding among O on Ru and CO's barrier to burning among O on Rh (with 0.44 of a layer, against the measured 0.5), and the mean absolute error was 0.18 eV (20% of the mean size) in rev-vdW-DF2, 0.33 (37%) in r²SCAN+rVV10, 0.18 (21%) in optB88-vdW and 0.27 (30%) in RPBE. These are too few for a pass."], "members": [{"member": "none", "rev-vdW-DF2": 2.91, "r²SCAN+rVV10": 3.08, "optB88-vdW": 2.94, "RPBE": 3.05}, {"member": "Si*, 18 in the cell, or 14.5 a nm²", "note": "Its own record lists doubts. ", "rev-vdW-DF2": 2.28, "r²SCAN+rVV10": 2.45, "optB88-vdW": 2.31, "RPBE": 2.3}], "agreement": {"margin": 0.05, "all methods but RPBE": {"on_each_member's_sign": {"agree": 2, "disagree": 0}, "on_each_pair's_order": {"agree": 1, "disagree": 0}}, "all methods": {"on_each_member's_sign": {"agree": 2, "disagree": 0}, "on_each_pair's_order": {"agree": 1, "disagree": 0}}, "r²SCAN+rVV10 against rev-vdW-DF2": {"on_each_member's_sign": {"agree": 2, "disagree": 0}, "on_each_pair's_order": {"agree": 1, "disagree": 0}, "mean_difference": 0.17, "mean_absolute_difference_as_percent_of_the_mean_size": 6.6, "mean_absolute_difference_in_changes_between_members_as_percent_of_their_mean_size": 0.0}, "optB88-vdW against rev-vdW-DF2": {"on_each_member's_sign": {"agree": 2, "disagree": 0}, "on_each_pair's_order": {"agree": 1, "disagree": 0}, "mean_difference": 0.03, "mean_absolute_difference_as_percent_of_the_mean_size": 1.2, "mean_absolute_difference_in_changes_between_members_as_percent_of_their_mean_size": 0.0}, "RPBE against rev-vdW-DF2": {"on_each_member's_sign": {"agree": 2, "disagree": 0}, "on_each_pair's_order": {"agree": 1, "disagree": 0}, "mean_difference": 0.08, "mean_absolute_difference_as_percent_of_the_mean_size": 3.1, "mean_absolute_difference_in_changes_between_members_as_percent_of_their_mean_size": 19.0}}}]}